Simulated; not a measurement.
{"stack_from_the_bottom_up": "Rh(001) | 4 atomic planes of TiN(001) | Rh(001)", "subject": "The electrical resistance and the adhesion of a thin crystalline layer between two conductors, as at the floor of a via in a chip's wiring.", "series": ["Conductors on both sides of 4 atomic planes of TiN(001) (what changes is the conductor, and with it the match of the lattices)"], "method": {"structure": "Plane-wave PAW r²SCAN in our DFT code, at 0 K, with a smooth cutoff centred on 510 eV and no spin–orbit coupling. The slab has 82 atoms and 36 Å², with vacuum beyond it and a dipole correction. Its crystals share one plane lattice, at which each bulk was relaxed along the normal. Each lead's outer planes keep that bulk's spacing, and the upper ones move as one block. The rest was relaxed with 24 k-points in the plane and 0.2 eV of Gaussian smearing, without spin.", "search": "The learned potentials PET-MAD-XS and PET-MAD proposed forms, in 360 relaxations and short anneals. Those varied each crystal's translation and twin, and the number of each lead's atoms at its face (by whole formula units), which come from or go to its bulk. 2 of 2 independent searches ended within 0.01 J/m² of PET-MAD's lowest. r²SCAN relaxed 6 forms, and the lowest that kept both leads' crystals whole is given. The faces, their terminations and orientation, and the repeat were chosen, and not searched. The interfaces were kept sharp, so mixing and reaction weren't tried.", "resistance": "Landauer transmission at zero bias between two semi-infinite perfect crystals, from plane-wave PAW DFT in our DFT code, in r²SCAN, PBEsol and LAK (the meta-GGA of Lebeda, Aschebrock and Kümmel), all on one structure. The junction's potential comes from a slab of 142 atoms, with about 15 Å or more of each crystal, k-points that span 38 Å or more, a Gaussian smearing of 0.1 eV and no search for lower electronic states. Each crystal's potential comes from a bulk run of its own. The plane waves fade out smoothly around 510 eV in r²SCAN, 480 eV in PBEsol and 570 eV in LAK. The conductance per area, G, is averaged over the electrons' energies at 300 K, with the atoms at rest, and is summed over 130 inequivalent k-points in r²SCAN, on a fixed mesh of 16×16. With G₁ and G₂ the perfect crystals' ballistic conductances, the specific resistance is 1/G − (1/G₁ + 1/G₂)/2, a formula that takes the arriving electrons' directions to be randomised. 1 fΩ m² is 10⁻¹⁵ Ω m².", "adhesion": "The work of adhesion parts two materials. A bare lead is left with a perfect, pure face, for which any atoms come from or go to its bulk, and a film stays on its other side. The stack has the same layers from both ends, so only its upper side was parted. Each half keeps the stack's plane lattice, and was shaken and relaxed by r²SCAN, with no search for reconstructions. The energies are single points with 46 k-points and 0.15 eV of smearing, extrapolated to none, each with a search for lower electronic states, which tries other magnetic orders in r²SCAN only. PBEsol and RPBE use r²SCAN's structures, scaled evenly to their own mean volume of the two leads."}, "checks_and_errors": {"resistance": "This method missed its lab check. On sharp joins of 27 pairs of elemental metals, the main method differed from the resistances measured in cold, mostly sputtered multilayers by a factor of 1.8 on average, with 16 too high, and several off by over threefold. A magnet counted by a quarter of the sum of its two spins' resistances. Without the 4 pairs that mix most in those samples the mean factor was 1.6. Where two pairs' measurements differ by over 75%, it ordered them rightly 83% of the time. Through a layer of h-BN it was many orders of magnitude under the one measurement, whose transferred sheet may not have been in clean contact. We found no usable measurement for a conducting liner, a residue or a compound's join. As a second code, SIESTA with TBtrans repeated 88 of our smaller junctions in PBEsol, on the same structures and by the same formula. Of those, 53 had a liner or residue, and 81 were drawn at random. It gave no result on 2 more. It hadn't finished 2 more. Our DFT code's whole resistance differed from SIESTA's by a median 1.9%, and by at most 17%.", "adhesion": "Works of adhesion missed our lab check, on 12 similar pairs, nearly all with Cu. Clean cells at 0 K differed from the measurements, most of which were made hot, by 99% of their size on average (10 too high).", "our_tests_of_these_stacks": "In 12 stacks, longer leads with refined k-points moved the resistance by under 4%, but by 9% through graphene. In eight, denser k-points moved the work by under 1%. Relaxing 4 Å more of each lead moved the work by up to 3%, and the resistance by up to 4% in six joins and by 5, 9 and 21% through three crystalline films. In 11 such stacks drawn at random, a search of twice the effort from another seed found a form over 0.01 J/m² lower once, by 0.08 J/m². The match matters more: Mo(001) | TiN(001) | Mo(001) had about three times the resistance and twice the adhesion with Mo[100] along TiN[110], atom for atom, as with their cube axes aligned, at 8:9 cells.", "limits": "The film has no vacancies or grain boundaries, and its atoms are at rest, so it lacks a real film's own resistivity, and its resistance needn't rise with its thickness. A real liner is often amorphous, off its formula or oxidised. A small repeat has no widely spaced misfit dislocations, and fixes the crystals' orientation and strain."}, "layers_in_r²SCAN": {"lower Rh": {"crystal": "fcc", "surface_cells": 5, "principal_strains_in_the_plane_percent": [-0.1, -0.1], "strain_along_the_normal_percent": 0.1}, "TiN": {"crystal": "rock salt", "surface_cells": 4, "principal_strains_in_the_plane_percent": [0.3, 0.3], "height_from_its_lowest_atom_to_its_highest_A": 6.56, "mean_and_largest_distance_of_an_atom_from_its_crystal's_site_A": [0.06, 0.13], "least_angle_between_its_closest_rows_of_metal_atoms_and_those_of_the_crystal_below_deg": 27}, "upper Rh": {"crystal": "fcc", "surface_cells": 5, "principal_strains_in_the_plane_percent": [-0.1, -0.1], "strain_along_the_normal_percent": 0.1, "least_angle_between_its_closest_rows_of_metal_atoms_and_those_of_the_crystal_below_deg": 27}, "atoms_added_to_the_lower_and_the_upper_lead's_perfect_face": [0, 0]}, "resistance": {"by_method": {"r²SCAN": {"specific_resistance_fOhm_m2": 2.55, "conductance_per_fOhm_m2": 0.3367, "perfect_crystal's_ballistic_conductance_per_fOhm_m2": 2.38, "percent_of_channels_reflected": 85.9, "change_in_the_resistance_on_every_other_k_point_percent": 5.5}, "PBEsol": {"specific_resistance_fOhm_m2": 2.36, "conductance_per_fOhm_m2": 0.3592, "perfect_crystal's_ballistic_conductance_per_fOhm_m2": 2.37, "percent_of_channels_reflected": 84.8, "change_in_the_resistance_on_every_other_k_point_percent": 3.5}, "LAK": {"specific_resistance_fOhm_m2": 2.71, "conductance_per_fOhm_m2": 0.3201, "perfect_crystal's_ballistic_conductance_per_fOhm_m2": 2.4, "percent_of_channels_reflected": 86.6, "change_in_the_resistance_on_every_other_k_point_percent": 4.4}}, "range_across_methods_as_percent_of_their_mean": 13.6, "what_it_adds_to_a_via_of_10_by_10_nm_in_r²SCAN_ohm": 25.5}, "adhesion": {"TiN | upper Rh": {"work_of_adhesion_J_m2": {"r²SCAN": 2.29, "PBEsol": 2.33, "RPBE": 1.52}, "work_functions_of_the_parted_faces_in_r²SCAN_eV": {"lower half": 2.81, "upper half": 5.12}}}, "with_copper_for_comparison": {"Cu(111) | 4 atomic planes of TiN(001) | Cu(111)": {"specific_resistance_fOhm_m2": {"r²SCAN": 2.28, "PBEsol": 2.24, "LAK": 2.31}, "work_of_adhesion_J_m2": {"r²SCAN": 1.35, "PBEsol": 1.46, "RPBE": 0.74}}}, "bonds_and_charges_in_r²SCAN": {"lower Rh | TiN": {"spacing_of_the_two_first_layers_A": 2.27, "their_ranges_of_heights_A": [0.39, 0.23], "pairs_of_the_two_materials": {"Rh-N": {"shortest_A": 2.14, "within_2.56_A": {"per_nm2": 5.6, "mean_A": 2.14}}, "Rh-Ti": {"shortest_A": 2.47, "within_3.44_A": {"per_nm2": 38.9, "mean_A": 2.91}}}, "atoms_at_the_interface": {"lower Rh": {"Rh": {"atoms": 5, "mean_bader_charge_e": -0.18, "mean_hirshfeld_moment_muB": 0.04}}, "TiN": {"Ti": {"atoms": 4, "mean_bader_charge_e": 1.83, "mean_hirshfeld_moment_muB": 0.0}, "N": {"atoms": 4, "mean_bader_charge_e": -1.65, "mean_hirshfeld_moment_muB": 0.0}}}}, "TiN | upper Rh": {"spacing_of_the_two_first_layers_A": 2.27, "their_ranges_of_heights_A": [0.23, 0.39], "pairs_of_the_two_materials": {"N-Rh": {"shortest_A": 2.14, "within_2.56_A": {"per_nm2": 5.6, "mean_A": 2.14}}, "Ti-Rh": {"shortest_A": 2.48, "within_3.44_A": {"per_nm2": 38.9, "mean_A": 2.91}}}, "atoms_at_the_interface": {"TiN": {"Ti": {"atoms": 4, "mean_bader_charge_e": 1.83, "mean_hirshfeld_moment_muB": 0.0}, "N": {"atoms": 4, "mean_bader_charge_e": -1.65, "mean_hirshfeld_moment_muB": 0.0}}, "upper Rh": {"Rh": {"atoms": 5, "mean_bader_charge_e": -0.18, "mean_hirshfeld_moment_muB": 0.04}}}}, "the leads' deeper relaxed planes": {"lower Rh": {"Rh": {"atoms": 10, "mean_bader_charge_e": 0.0, "mean_hirshfeld_moment_muB": 0.0}}, "upper Rh": {"Rh": {"atoms": 10, "mean_bader_charge_e": 0.0, "mean_hirshfeld_moment_muB": 0.0}}}, "net_bader_charge_e_per_nm2": {"lower Rh": -2.6, "TiN": 5.1, "upper Rh": -2.6}}, "notes": ["r²SCAN found moments of up to 0.5 μB in the stack and 0.5 μB in the lower half, counting the slab's far faces. The other methods' single points lost them, so those moments may be an artefact of r²SCAN."], "structure": {"about": "The relaxed slab. Its first 10 atoms and its next 10 are perfect crystal, which the lower and the upper lead continue.", "cell_A": [[6.0014, 0.0, 0.0], [0.0, 6.0014, 0.0], [0.0, 0.0, 40.0]], "atoms_A": [["Rh", 4.801, 3.601, 8.403], ["Rh", 0.0, 0.0, 8.403], ["Rh", 1.2, 2.401, 8.403], ["Rh", 2.401, 4.801, 8.403], ["Rh", 3.601, 1.2, 8.403], ["Rh", 3.001, 3.001, 6.5], ["Rh", 4.201, 5.401, 6.5], ["Rh", 5.401, 1.8, 6.5], ["Rh", 0.6, 4.201, 6.5], ["Rh", 1.8, 0.6, 6.5], ["Rh", 2.384, 4.815, 30.788], ["Rh", 1.184, 2.415, 30.788], ["Rh", 5.985, 0.014, 30.788], ["Rh", 4.784, 3.615, 30.788], ["Rh", 3.584, 1.214, 30.788], ["Rh", 0.583, 4.215, 32.691], ["Rh", 5.385, 1.814, 32.691], ["Rh", 4.184, 5.415, 32.691], ["Rh", 2.984, 3.015, 32.691], ["Rh", 1.784, 0.614, 32.691], ["Rh", 4.214, 5.405, 13.956], ["Rh", 5.402, 1.8, 14.046], ["Rh", 0.587, 4.198, 13.962], ["Rh", 1.84, 0.537, 14.344], ["Rh", 2.962, 3.067, 14.342], ["Rh", 2.4, 4.801, 12.195], ["Rh", 3.562, 1.222, 12.211], ["Rh", 4.752, 3.568, 12.222], ["Rh", 0.052, 0.031, 12.22], ["Rh", 1.238, 2.379, 12.212], ["Rh", 0.598, 4.206, 10.312], ["Rh", 1.803, 0.606, 10.281], ["Rh", 2.999, 2.995, 10.281], ["Rh", 4.203, 5.396, 10.313], ["Rh", 5.401, 1.8, 10.311], ["Ti", 3.935, 4.761, 16.328], ["Ti", 0.858, 4.876, 16.337], ["Ti", 3.929, 1.752, 16.325], ["Ti", 0.874, 1.886, 16.315], ["N", 2.385, 0.322, 16.401], ["N", 5.399, 0.297, 16.542], ["N", 2.413, 3.313, 16.399], ["N", 5.398, 3.339, 16.545], ["Ti", 2.393, 0.318, 18.521], ["Ti", 5.399, 0.321, 18.552], ["Ti", 2.405, 3.318, 18.521], ["Ti", 5.401, 3.315, 18.552], ["N", 0.906, 1.823, 18.482], ["N", 3.893, 1.813, 18.483], ["N", 0.905, 4.819, 18.527], ["N", 3.892, 4.818, 18.529], ["Ti", 0.895, 1.816, 20.642], ["Ti", 3.904, 1.818, 20.641], ["Ti", 0.898, 4.813, 20.67], ["Ti", 3.899, 4.825, 20.673], ["N", 5.395, 3.325, 20.711], ["N", 2.399, 3.325, 20.665], ["N", 5.404, 0.311, 20.711], ["N", 2.399, 0.31, 20.665], ["Ti", 5.334, 3.289, 22.869], ["Ti", 2.341, 3.282, 22.862], ["Ti", 5.467, 0.342, 22.876], ["Ti", 2.456, 0.357, 22.858], ["N", 3.904, 4.832, 22.791], ["N", 0.894, 4.804, 22.794], ["N", 3.879, 1.818, 22.653], ["N", 0.919, 1.819, 22.649], ["Rh", 1.783, 0.627, 25.232], ["Rh", 0.649, 4.257, 24.852], ["Rh", 5.384, 1.814, 25.143], ["Rh", 4.121, 5.372, 24.849], ["Rh", 2.986, 3.002, 25.237], ["Rh", 5.964, 5.978, 26.98], ["Rh", 4.806, 3.654, 26.981], ["Rh", 3.616, 1.163, 26.972], ["Rh", 2.384, 4.816, 26.997], ["Rh", 1.15, 2.465, 26.971], ["Rh", 4.19, 5.414, 28.91], ["Rh", 2.979, 3.014, 28.878], ["Rh", 1.788, 0.615, 28.879], ["Rh", 0.578, 4.216, 28.91], ["Rh", 5.384, 1.814, 28.882]]}, "run_times": ["r²SCAN relaxation of a bulk crystal, in our DFT code (1 atoms): 8 s on 16 vCPUs (AMD EPYC).", "r²SCAN relaxation of a bulk crystal, in our DFT code (2 atoms): 6 s on 8 vCPUs (AMD EPYC).", "r²SCAN relaxation of the bulk crystals on their common plane lattice, in our DFT code (1 atoms): 36 s on 16 vCPUs (AMD EPYC).", "search for the stack's forms with the learned potentials PET-MAD-XS and PET-MAD, 2 runs (82 atoms): 475 to 517 s each on 16 vCPUs (AMD EPYC).", "r²SCAN relaxation of the stack, in our DFT code, 6 runs (80 to 82 atoms): 397 to 535 s each on 16 vCPUs (AMD EPYC).", "r²SCAN single point of a strained bulk crystal, in our DFT code (1 atoms): 27 s on 16 vCPUs (AMD EPYC).", "r²SCAN single point, in our DFT code, 2 runs (57 to 82 atoms): 44 to 88 s each on one H200.", "r²SCAN relaxation of one of the parted halves, in our DFT code (57 atoms): 12 s on one H200.", "PBEsol relaxation of a bulk crystal, in our DFT code (1 atoms): 8 s on 16 vCPUs (AMD EPYC).", "PBEsol single point, in our DFT code, 2 runs (57 to 82 atoms): 21 to 22 s each on one H200.", "RPBE relaxation of a bulk crystal, in our DFT code (1 atoms): 10 s on 16 vCPUs (AMD EPYC).", "RPBE single point, in our DFT code, 2 runs (57 to 82 atoms): 21 to 27 s each on one H200.", "r²SCAN relaxation of one of the parted halves, in our DFT code (25 atoms): 51 s on 16 vCPUs (AMD EPYC).", "r²SCAN single point, in our DFT code (25 atoms): 1,116 s on 16 vCPUs (AMD EPYC).", "PBEsol single point, in our DFT code (25 atoms): 178 s on 16 vCPUs (AMD EPYC).", "RPBE single point, in our DFT code (25 atoms): 201 s on 16 vCPUs (AMD EPYC).", "r²SCAN transmission in our DFT code (142 atoms): 71 s on one H200.", "PBEsol transmission in our DFT code (142 atoms): 55 s on one H200.", "LAK transmission in our DFT code (142 atoms): 72 s on one H200."]}